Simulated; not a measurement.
{"formula": "BaRh2Si9", "space_group": "C2/c", "property": "relaxed structure and formation energy", "method": {"name": "r²SCAN", "program": "dft", "known_error": "On alloys and other crystals with few anions or none in our tests, it missed measured formation enthalpies by 0.05 eV per atom and volumes by 1.5% on average. Its competing phases and elements may have used one too. Put on one zero, their energies agreed within 0.13 meV per atom in nine of ten, but about one magnetic run in fifty ended in another state."}, "notes": ["A learned potential took the relaxation's first steps, and DFT finished it. No distortion of lower symmetry was looked for, except any that an order of spins or orbitals brings, so the crystal may be unstable against one.", "The hull is built from a list of measured and predicted phases of these elements, in the same method. Most of those were relaxed by a learned potential and then loosely by DFT, which in a few left the potential's cell as it was.", "In our tests the cohesive energies of 22 transition metals missed by 0.4 eV per atom on average, and a compound carries its elements' errors in proportion.", "A label such as Rh1 counts that element's sites, in the structure's order.", "The formation energy is relative to bcc Ba, fcc Rh and diamond Si.", "Our list of phases has no other structure of this formula, so none was compared.", "In an intermetallic compound, boride, carbide or silicide of a transition metal, the gap in r²SCAN can be too wide as well as too narrow."], "caution": "Some of these results are doubtful; see the notes after them.", "values": {"formation_energy_eV_per_atom": -0.391, "energy_above_hull_meV_per_atom": 11, "cohesive_energy_eV_per_atom": 4.97, "band_gap_eV": 0.13, "gap_is_direct": false, "least_direct_gap_eV": 0.3, "density_g_per_cm3": 4.75, "volume_Å3_per_atom": 17.34, "magnetic_order": "none", "dimensions_of_bonding": 3, "is_polar": false, "nearest_neighbours_Å": {"Si–Si": 2.35, "Rh–Si": 2.4, "Ba–Si": 3.28}, "neighbours": {"Ba": "18 Si at 3.28 to 3.71 Å [2 more Si at 4.43 Å]", "Rh1 and Rh2": "8 Si at 2.40 to 2.70 Å", "Si1": "4 Si (2 at 2.39 and 2 at 2.40 Å) and 4 Ba at 3.40 Å", "Si2": "5 Si at 2.39 to 2.81 Å, 1 Rh at 2.40 Å and 3 Ba (1 at 3.46, 1 at 3.48 and 1 at 3.70 Å) [3 more Si at 3.43 to 3.66 Å]", "Si3": "3 Si (1 at 2.35, 1 at 2.42 and 1 at 2.80 Å), 3 Rh (1 at 2.44, 1 at 2.54 and 1 at 2.66 Å) and 1 Ba at 3.28 Å", "Si4": "4 Si (2 at 2.35 to 2.42 and 2 at 2.73 to 2.76 Å) and 3 Rh (1 at 2.45, 1 at 2.53 and 1 at 2.70 Å)", "Si5": "5 Si (3 at 2.40 to 2.44 and 2 at 2.76 to 2.83 Å), 1 Rh at 2.40 Å and 3 Ba (1 at 3.47, 1 at 3.49 and 1 at 3.71 Å) [3 more Si at 3.40 to 3.60 Å]"}, "lowest_mixture_of_other_formulas": [{"formula": "Rh3Si4", "space_group": "Pnma", "share_of_atoms": 0.389, "formation_energy_eV_per_atom": -0.739, "structure_is_from": "the Materials Project"}, {"formula": "Si", "share_of_atoms": 0.361}, {"formula": "BaSi2", "space_group": "Pnma", "share_of_atoms": 0.25, "formation_energy_eV_per_atom": -0.456, "structure_is_from": "the Materials Project"}], "energy_above_that_mixture_meV_per_atom": 11}, "structure": {"cell": {"a": 6.235, "b": 21.366, "c": 6.249, "beta": 90.36}, "sites": [["Ba", "4e", 0, 0.1869, 0.25], ["Rh", "4e", 0, 0.569, 0.25], ["Rh", "4e", 0, 0.9318, 0.25], ["Si", "4e", 0, 0.7504, 0.25], ["Si", "8f", 0.0006, 0.3402, 0.5248], ["Si", "8f", 0.1264, 0.0435, 0.1113], ["Si", "8f", 0.128, 0.4555, 0.3889], ["Si", "8f", 0.2267, 0.159, 0.7528]], "relaxed_in": "r²SCAN", "before_relaxation": {"source": "a calculated one from the Materials Project", "space_group": "C2/c", "cell": {"a": 6.263, "b": 21.538, "c": 6.278, "beta": 90.29}, "sites": [["Ba", "4e", 0, 0.1869, 0.25], ["Rh", "4e", 0, 0.5696, 0.25], ["Rh", "4e", 0, 0.9318, 0.25], ["Si", "4e", 0, 0.7505, 0.25], ["Si", "8f", 0.0002, 0.3397, 0.5241], ["Si", "8f", 0.1278, 0.0443, 0.1114], ["Si", "8f", 0.1284, 0.4555, 0.389], ["Si", "8f", 0.2269, 0.1591, 0.7529]]}}, "notes_on_the_results": {"notes": ["With a gap as narrow as this crystal's, r²SCAN can put the wrong valley lowest, as it does in Ge.", "The relaxed crystal is itself among the listed phases, one from the Materials Project, and the Materials Project or the COD lists a sample in its space group.", "No moments survive from a start with parallel spins.", "The band gap is indirect, from a point near k = (0.06, 0, 0.31) to a point near k = (0.02, 1, 0.14). The least direct gap lies at a point near k = (0.04, 1, 0.14). Here k is in the reciprocal axes of the conventional cell."]}, "run_times": {"relaxation_and_ground_state": ["The learned potential PET-MAD, first guess at the structure, which DFT may not use (24 atoms): 10 s on 4 vCPUs (Intel Xeon).", "r²SCAN single point, 2 runs (24 atoms): 14 s (36 k-points, light settings) and 26 s (24 k-points, spin-polarised) on 4 vCPUs (AMD EPYC).", "r²SCAN single point, 2 runs (24 atoms): 9 s (36 k-points, spin-polarised, light settings) and 10 s (96 k-points) on 16 vCPUs.", "r²SCAN relaxation (24 atoms, 48 k-points, 6 steps): 13 s on 16 vCPUs (AMD EPYC).", "r²SCAN single point with band energies, 4 runs (24 atoms, 60 k-points): from 8 s (bands at 20 k-points) to 21 s (bands at 117 k-points) on 16 vCPUs (AMD EPYC), summing to 47 s.", "Together these used 24 vCPU-minutes."]}}